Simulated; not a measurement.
{"fragment": "cyclo[C(CH)CCHCHCH]", "formula": "C6H4", "covered_by": "Si*, 25 in the cell, or 15.8 a nm²", "face": "PtSi(011)", "about": "Part of a network of reactions for the thermal atomic layer deposition of PtSi on itself. The slab was cut from the crystal at rev-vdW-DF2's lattice (a = 5.657, b = 3.626, c = 5.967 Å), and is 8.2 Å thick, with its lowest 50% of atoms held and Si outermost. In rev-vdW-DF2 it had the lowest surface energy of 37 endings of 9 low-index faces that aren't polar, each in its smallest cell, at chemical potentials midway between those of the film's equilibria with its two neighbouring solids. In rev-vdW-DF2's tests of this slab with Cl, CO and an adatom, a finer k-mesh than the energies' moved an energy of adsorption by up to 0.02 eV (1.4%), and more held layers by 0.11 eV (9.7%), where the percentages are of those energies' mean size.", "method": "Plane-wave PAW DFT in our DFT code. rev-vdW-DF2 made the structures and vibrations, from starts that learned potentials proposed, and r²SCAN+rVV10, optB88-vdW and RPBE are single points on those structures. optB88-vdW is close kin to rev-vdW-DF2, so their agreement shows little. RPBE has no dispersion, so it binds large fragments too weakly, to the slab and to each other. A star marks what is adsorbed. Energies are electronic, with no zero-point energy unless they say so. PET-MAD ran with D3 dispersion. The slab is Pt48Si48, with its lowest 48 atoms held, in a cell of 1.58 nm² by 27.5 Å, with a dipole correction. Its k-mesh is 2×2 shifted for structures and 2×2 shifted for energies, which are extrapolated from a Gaussian smearing of 0.2 eV. Each energy had a search for lower electronic states. rev-vdW-DF2's also tested for a magnet, and the other methods have spin only where it found one. In a bond or a structure the slab's atoms are marked (s) and the layer's (l), and z is from the slab's highest atom under the layer alone. Atoms count as bonded within 1.22 times the sum of their covalent radii plus 0.1 Å, and hollows of different stacking aren't told apart. Wavenumbers are with the slab held still, so by the reduced mass the stretch of a bond to one of its atoms is too low, by up to about half where that atom is much the lighter. The layer is held still too, so the stretch of a heavy atom's bond to one of its light atoms can be several times too low. The layer serves as the surface. Its atoms stay near their places in the lowest arrangement found in which all touch the slab, and none of the slab's moves by over about 1.8 Å. Each energy is taken against that layer alone. Whatever the equation names is added to the whole layer. Whether such a layer would form, or last at a process's temperature, isn't tested here.", "the_layer_alone_in_rev-vdW-DF2": {"copies_by_their_bonds": {"Si to 1 Pt and 1 Si": 13, "Si to 1 Si": 7, "Si to 1 Pt and 2 Si": 2, "Si to 2 Pt and 1 Si": 2, "no bond to the slab": 1}, "contacts_of_bonding_length_between_copies": {"Si–Si": 39}, "it_rebuilds_the_face": "It moves atoms of the slab by up to about 0.8 Å."}, "known_errors": ["Against 9 binding energies of H, O and small molecules on Ru, Rh and Ir, derived from measurements, the mean absolute error was 0.33 eV (29% of the mean size) in rev-vdW-DF2, 0.49 (43%) in r²SCAN+rVV10, 0.33 (29%) in optB88-vdW and 0.29 (25%) in RPBE. In rev-vdW-DF2, all of them were too strong. RPBE's error is mostly that of NH₃ and two alkanes, which it binds too weakly or not at all. In rev-vdW-DF2, 7 differences between them of over 0.2 eV (0.61 on average) were 25% off, and 100% had the right sign. So rev-vdW-DF2 missed our pass mark (0.2 eV and 25%, with differences under 50% off and 85% right in sign). Trends between faces are barely tested. No measured case had a halogen, a precursor or a large ligand, or was on Mo or a compound.", "That check is of clean faces. Among spectators only two values were checked, water's binding among O on Ru and CO's barrier to burning among O on Rh (with 0.44 of a layer, against the measured 0.5), and the mean absolute error was 0.18 eV (20% of the mean size) in rev-vdW-DF2, 0.33 (37%) in r²SCAN+rVV10, 0.18 (21%) in optB88-vdW and 0.27 (30%) in RPBE. These are too few for a pass.", "A lower arrangement may exist. A fragment that is no step's reactant has seldom had such a start.", "Of 161 random states and tops on covered faces, a search twice as long from another seed found one lower by over 0.1 eV for 29 (18%), by 1.12 eV at most, and only a higher one for 25. It found one for 1 of the 2 that had none.", "In 14 random cases with no spin in the narrower cells, VASP's r²SCAN+rVV10 gave the saddles' heights over their two ends within 0.008 eV of this program's on average (1.0% of their mean size), and 0.04 eV at worst."], "search": "The learned potential PET-MAD relaxed 112 starts, and then 96 changes to the lowest. Another learned potential relaxed the lowest again, with more starts. DFT relaxed 5 of the proposed structures.", "reaction": "6 CH4(g) → cyclo[C(CH)CCHCHCH]* + 10 H2(g)", "its_energy_eV": {"covered": {"rev-vdW-DF2": 6.83, "r²SCAN+rVV10": 7.75, "optB88-vdW": 6.57, "RPBE": 8.43, "range": "1.86 eV, 25% of their mean size (1.18 eV without RPBE)", "signs": "agree"}, "clean": {"rev-vdW-DF2": 6.66, "r²SCAN+rVV10": 7.34, "optB88-vdW": 6.54, "RPBE": 7.87}}, "rise_from_the_clean_face_eV": {"rev-vdW-DF2": 0.17, "r²SCAN+rVV10": 0.4, "optB88-vdW": 0.03, "RPBE": 0.56, "range": "0.53 eV, 183% of their mean size (0.37 eV without RPBE)", "signs": "too near zero to tell"}, "in_rev-vdW-DF2": {"bonded": "C to 1 Si (×3)", "bonded_on_the_clean_face": "C to 1 Si (×2)", "bonds_to_the_slab_Å": {"C1–Si(l)": [1.82], "C4–Si(l)": [1.84], "C5–Si(l)": [1.96]}, "own_bonds_Å": {"C1–C3": 1.4, "C3–C4": 1.43, "C4–C5": 1.5, "C5–C7": 1.49, "C3–C9": 1.47, "C7–C9": 1.35}, "bader_charge_e": -2.16, "bader_charges_e": {"C1": -0.83, "C3": 0.0, "C4": -0.84, "C5": -0.56, "C7": -0.04, "C9": -0.03}, "work_function_eV": {"the_layer_alone": 4.58, "with_it": 4.33}, "structure_Å": "C1 0.00 0.00 4.17; H2 0.45 -0.58 4.99; C3 -1.35 0.36 4.31; C4 -2.15 1.20 3.47; C5 -3.56 1.18 4.01; H6 -4.03 2.17 4.16; C7 -3.48 0.33 5.22; H8 -4.34 0.11 5.86; C9 -2.22 -0.13 5.39; H10 -1.87 -0.79 6.18; Si(l) 0.91 0.18 2.60; Si(l) -1.67 2.07 1.93; Si(l) -4.47 0.40 2.45"}, "doubts": ["Some of these results are doubtful; see the notes after them."], "notes_on_the_results": {"doubts": ["cyclo[C(CH)CCHCHCH]* moves an atom of the slab or the layer by 0.97 Å, so it doesn't simply lie on the face as that was cut."]}, "run_times": ["a search for a fragment's layers with the learned potential PET-MAD (124 atoms): 2,722 s on 16 vCPUs (AMD EPYC).", "anneals by molecular dynamics, and relaxations with a learned potential, and not DFT (121 atoms): 119 s on one shared H100.", "relaxations with a learned potential, and not DFT, 2 runs (121 to 131 atoms): 1 to 20 s each on one shared H100.", "rev-vdW-DF2 relaxation of a slab in our DFT code, 10 runs (121 to 131 atoms): 138 to 930 s each on 16 vCPUs (AMD EPYC, Intel Xeon).", "rev-vdW-DF2 single point on a slab in our DFT code, with a search for lower electronic states, 5 runs (121 to 131 atoms): 43 to 1,358 s each on 16 vCPUs (AMD EPYC, Intel Xeon).", "a search for a fragment's poses with the learned potential PET-MAD (131 atoms): 1,440 s on 16 vCPUs (AMD EPYC).", "r²SCAN+rVV10 single point on a slab in our DFT code, with a search for lower electronic states, 2 runs (121 to 131 atoms): 398 to 720 s each on 16 vCPUs (Intel Xeon).", "optB88-vdW single point on a slab in our DFT code, with a search for lower electronic states, 2 runs (121 to 131 atoms): 41 to 152 s each on 16 vCPUs (AMD EPYC, Intel Xeon).", "RPBE single point on a slab in our DFT code, with a search for lower electronic states, 2 runs (121 to 131 atoms): 62 to 159 s each on 16 vCPUs (Intel Xeon).", "rev-vdW-DF2 force constants of an adsorbate by finite differences in our DFT code, 2 runs (131 atoms): 1,178 to 2,436 s each on 16 vCPUs (Intel Xeon)."]}